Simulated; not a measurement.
{"formula": "Ag9GaAl2", "space_group": "P4/mmm", "property": "orbital make-up of the electronic states", "method": {"name": "r²SCAN, with Löwdin's projections of the states", "program": "our DFT code", "known_error": "In our tests on 61 crystals, our DFT code and VASP agreed within 0.05 eV on a centre and 1 point on a share nine times in ten, but another choice of orbitals often changes a share by 10 to 60% of itself, and typically moves a centre by 0.1 eV, or by 0.3 for an early metal's d and 0.7 for a metal's p."}, "notes": ["Our DFT code projects the states on free atoms' orbitals, made orthogonal by Löwdin's method, and our own script averages over energy, so counts and shares are approximate.", "A shell's centre is the mean energy of the middle 80% of its filled states, over all its element's atoms, and its marks are the means around their 10% and 90% points. Its count includes its share of the bonds, so a formally empty shell has one too.", "Energies are from the Fermi level, and states are counted down to −12 eV, or −17 for Ga 4s, Ga 4p and Al 3p. A shell may have gaps between its marks, so its centre is a mean and needn't be a level. Weight in a distant band can pull a mark far out, and the centre too.", "Densities of states are of both spins, and are converged to about 5%, except beside narrow peaks and in dips. Those at the Fermi level are averaged over about 0.1 eV, so beside a steep edge they take in its tail.", "The rest of the states lies in shells that aren't named, such as most elements' outer s, or in no orbital, as between the atoms. Most metals' empty p shells aren't projected on, so their neighbours' counts and shares take in part of that weight."], "values": {"filled_shells": {"Ag 4d": {"electrons_per_atom": 9.8, "centre_eV": -5.25, "lower_mark_eV": -6.5, "upper_mark_eV": -3.9}, "Ga 4s": {"electrons_per_atom": 1.5, "centre_eV": -6.44, "lower_mark_eV": -8.9, "upper_mark_eV": -1.7}, "Ga 4p": {"electrons_per_atom": 2.6, "centre_eV": -3.34, "lower_mark_eV": -6.6, "upper_mark_eV": -0.4}, "Al 3p": {"electrons_per_atom": 2.6, "centre_eV": -3.53, "lower_mark_eV": -6.8, "upper_mark_eV": -0.5}}, "states_at_the_fermi_level_per_eV_per_atom": 0.27, "mean_states_per_eV_per_atom_in_ranges_from_the_fermi_level": {"−1.5 to 0 eV": 0.31, "−0.3 to 0 eV": 0.29, "0 to 0.3 eV": 0.29, "0 to 1.5 eV": 0.27}, "shares_at_the_fermi_level_percent": {"Al 3p": 32, "Ga 4p": 17, "Ag 4d": 14, "Ga 4s": 3, "the rest": 34}, "states_at_the_fermi_level_per_eV_per_atom_of_its_element": {"Ag 4d": 0.05, "Ga 4s": 0.094, "Ga 4p": 0.57, "Al 3p": 0.53}}, "structure": {"cell": {"a": 4.079, "c": 12.069}, "sites": [["Ag", "1a", 0, 0, 0], ["Ag", "2e", 0, 0.5, 0.5], ["Ag", "2g", 0, 0, 0.3338], ["Ag", "4i", 0, 0.5, 0.1685], ["Ga", "1c", 0.5, 0.5, 0], ["Al", "2h", 0.5, 0.5, 0.3343]], "relaxed_in": "r²SCAN", "starting_structure": "a calculated one from the Alexandria database"}, "ground_state": {"method": "r²SCAN", "program": "our DFT code", "energy_above_hull_meV_per_atom": 49, "magnetic_order": "none"}, "notes_on_the_results": {"notes": ["Within 1.5 eV of the Fermi level the density of states, per eV and atom and averaged over about 0.1 eV, is highest (0.35) at −0.80 eV. Within 1.5 eV of the Fermi level it is lowest (0.24) at +1.10 eV."]}, "run_times": {"this_property": ["Our DFT code, r²SCAN single point with density of states (12 atoms, 243 k-points, 1,536-point k-mesh for the density of states): 19 s on 16 vCPUs (AMD EPYC)."]}}